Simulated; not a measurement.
{"formula": "YbBi2O4I", "space_group": "P4/mmm", "property": "electric field gradients and quadrupole couplings", "method": {"name": "r²SCAN", "program": "dft", "known_error": "In our tests on 74 crystals, none a known magnet or with a U, 83 quadrupole couplings lay typically 10% from the measured ones, but small ones can be far off, and in four salts with nearly degenerate d orbitals Fe's Mössbauer splittings were mostly 1.6 to 3 times too large."}, "notes": ["The gradients are for atoms at rest. Vzz is the tensor's principal value of largest size. A coupling is the size of eQVzz/h, for the isotope's tabulated quadrupole moment Q (Stone, IAEA, INDC(NDS)-0833, 2021, and for Bi arXiv:2503.19488). The gradients are calculated with harder PAW data than usual, which can change the gradients at elements other than Bi by about a tenth.", "Spin–orbit coupling is left out, which can move the gradients at and beside Yb, Bi and I. In our tests it moved some heavy elements' by next to nothing, and Bi's in Bi₂Se₃ by over half.", "The gradients are those of the magnetic state, whose order, uneven filling of the orbitals or slight distortion can give a site a gradient or an asymmetry that the structure's symmetry forbids. Where it makes a site's atoms differ, the largest is given. An NQR line leaves out the hyperfine field of that order, which would split it.", "The remaining notes are on the crystal's structure and ground state.", "r²SCAN binds trivalent Yb too weakly, by about 0.6 eV for each Yb atom beyond its usual error, and divalent YbCl₂ by 0.4, in our tests against measurement. It also puts Yb's filled 4f levels too high, which narrows the gap of a compound of divalent Yb or closes it.", "Beside the open 4f shell of trivalent Ce, Eu or Yb, the gap in r²SCAN usually opens at the 4f levels, and was 4 to 8 times too narrow in our tests on five oxides.", "With spin–orbit coupling a gap in r²SCAN is usually too narrow, so it needn't be nearer the real one than the gap without.", "r²SCAN can choose the wrong magnetic order, or give one to a crystal that really has none."], "structure": {"cell": {"a": 3.885, "c": 9.668}, "sites": [["Yb", "1a", 0, 0, 0], ["Bi", "2h", 0.5, 0.5, 0.2532], ["O", "4i", 0, 0.5, 0.1393], ["I", "1b", 0, 0, 0.5]], "relaxed_in": "r²SCAN", "starting_structure": "a measured one from the Crystallography Open Database"}, "values": {"sites": {"Yb": {"Vzz_1e21_V_per_m2": null}, "Bi": {"Vzz_1e21_V_per_m2": -22.2, "asymmetry": 0.0, "Vzz_axis": "along c", "isotope": "209Bi", "quadrupole_coupling_size_MHz": 227, "highest_NQR_line_MHz": 37.8}, "O": {"Vzz_1e21_V_per_m2": 5.87, "asymmetry": 0.78, "isotope": "17O", "quadrupole_coupling_size_MHz": 3.63, "highest_NQR_line_MHz": 0.997}, "I": {"Vzz_1e21_V_per_m2": 15.6, "asymmetry": 0.0, "isotope": "127I", "quadrupole_coupling_size_MHz": 260, "highest_NQR_line_MHz": 78.0}}}, "ground_state": {"method": "r²SCAN", "program": "dft", "energy_above_hull_meV_per_atom": 0, "magnetic_order": "antiferromagnetic"}, "notes_on_the_results": {"notes": ["In 10²¹ V/m², Vzz comes out as −1.58 (asymmetry 0.06) at Yb. That isn't given as a value, since the f shell may be partly filled, and this calculation can't be relied on for which of its orbitals are filled.", "By Löwdin's projections, Bi's p orbital along the axis of Vzz holds 0.68 electrons, and the two across it 0.55 each on average. These counts move charge from anions to cations, so they compare only between sites with like neighbours, and to about 0.03 electron. In our tests an imbalance of under 0.2 electron followed the gradient poorly."]}, "run_times": {"this_property": ["r²SCAN single point with electric field gradients (16 atoms, 128 k-points, spin-polarised, 800 eV cutoff): 46 s on 16 vCPUs (AMD EPYC).", "r²SCAN single point (16 atoms, 128 k-points, spin-polarised): 31 s on 16 vCPUs (AMD EPYC).", "Together these used 21 vCPU-minutes."]}}